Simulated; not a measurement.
{"film": "amorphous InGaZnO₄ (cooled at 270 K/ps)", "defect": "an oxygen vacancy", "method": "Plane-wave PAW DFT in VASP 6.6.1, with the potentials In_d, Ga_d_GW, Zn, O and H, at 450 eV, in a periodic amorphous cell of about 72 metal atoms, made self-consistent at the one k-point (¼, ¼, ¼). Each run begins with a rough one in PBEsol, which in a charged cell gives a BRMIX warning, as it starts from neutral atoms. Every run is a single point at a structure that r²SCAN relaxed in our DFT code, in a cell that a learned potential had quenched. A defect's structure is a minimum from a search about one site. It needn't be the lowest there, nor its charge the stable one. The cell has one defect for about 100 O, and a uniform background cancels any charge. Its O are matched to the perfect film's by the least movement, which also names any vacant site, and a distance from the defect is from the nearest of that site and its H. r²SCAN and LAK are meta-GGAs, and HSE06 is a screened hybrid. A hyperfine coupling, as ESR or ENDOR sees it, is between the cell's one unpaired electron and a nucleus, with the atoms at rest, scalar relativity and no spin–orbit coupling. It has an isotropic (Fermi contact) part and a dipolar one, and its principal values include both. The core's polarisation is included for O, and left out for the metals. The nuclear g-factors are 5.586 for ¹H, −0.758 for ¹⁷O, 1.231 for ¹¹⁵In, 1.344 for ⁶⁹Ga and 0.350 for ⁶⁷Zn, from PySCF's table. An atom's spin is that within its own sphere, so the atoms' spins add up to less than one, and H's small sphere holds only about 37% of a neutral H atom's. The spread is the share of the atoms over which the spin lies, by the participation ratio of their spins' sizes. The pattern's standard deviation is that in field of all the ESR lines together, resolved splittings included, from the couplings of all the cell's In, Ga and H, taken as those isotopes, over all directions, at a g of 2 and in a much greater field. It isn't one line's width, and where one nucleus gives most of it, ESR may see separate lines. In, Ga and Zn count as bonded to O within 2.65, 2.35 and 2.5 Å, and to H within 2.45, 2.2 and 2.25, and H to O within 1.3.", "film's_making": "The film is modelled by 8 cubic, periodic and stoichiometric cells of 168 atoms, with no surface and no hydrogen of their own. A learned potential cooled each from a melt, at 270 K/ps from 1,900 to 700 K, at no pressure. r²SCAN relaxed the cells to zero pressure, though a cube keeps a shear stress of about 1 GPa, and aged them: it put a vacancy (neutral, and +2) or a proton at each O, or a hydride beside each metal atom, relaxed, undid that and relaxed again, and kept any form that was over 0.04 eV lower with no O–O or metal–metal bond. A wider search can still find lower ones. A sputtered or ALD film isn't made so, and its structure may differ.", "known_errors": "Such a form is almost never the stable one, and many sites have none. Of about 2,100, 99% lay over the mean of the two neighbouring charges in HSE06, and a neutral H atom by 1.7 to 3.2 eV. In eight small radicals in r²SCAN, each element's largest principal values were on average within 3% of those of PySCF with all electrons. In another, whose spin lies in a p orbital of O, r²SCAN's isotropic part there was 50% too large, and HSE06's 4%. At a Zn with spin in its d shell, the core's term that is left out can exceed the isotropic coupling. In six defects' cells in r²SCAN, four k-points moved the largest isotropic coupling by at most 3%, though in three the gap closed, so a larger cell, which wasn't tried, might not hold the electron so. LAK's and HSE06's values are at r²SCAN's structure, and would differ at their own. No second code has repeated a film.", "lab_check": "Against the largest principal values at ten nuclei, of interstitial Zn in ZnSe, H in CaF₂, muonium in MgO and the radicals ZnH, GaO and InO, HSE06's median miss was 5%, with eight within 30%, which passes our bars of 15% and three quarters. r²SCAN's was 5%, and LAK's 6%. But the only Ga and In among them, in GaO and InO, were 46 and 68% too small in HSE06, 30 and 44% in r²SCAN, and 10 and 12% in LAK. We found no measured coupling of a vacancy, or in a film.", "series": "Hyperfine couplings: oxygen vacancies in amorphous InGaZnO₄ (cooled at 270 K/ps)", "cell": {"name": "cell 5, site 145", "atoms_with_no_defect": "In24 Ga24 Zn24 O96", "side_Å": 12.91, "film's_density_g/cm³": 5.75}, "charge": "+1", "metals_about_the_vacant_site_in_the_perfect_film": "In2Ga", "atoms_within_4_Å_of_the_defect_or_described_below,_by_their_numbers_in_this_cell,_xyz_in_Å": "the vacant site: 0.00 0.00 0.00; Ga 29: 0.34 1.85 0.79; In 10: -2.05 -0.30 -0.94; O 108: 0.34 2.02 -1.30; In 19: 1.62 -1.42 -1.39; O 147: 1.48 -2.05 0.62; O 133: -1.49 -2.28 -0.63; Zn 52: -0.51 -2.60 1.00; O 127: 0.32 1.05 2.61; In 6: 1.62 -0.83 2.45; Ga 36: -0.06 1.21 -2.90; O 121: -1.34 -0.13 -2.88; O 165: -0.20 -1.74 2.79; O 93: -2.56 1.72 -1.18; O 155: -1.05 3.05 0.83; O 142: 1.39 0.01 -3.06; O 104: 1.99 2.69 0.79; O 87: 3.36 -0.18 -1.20; Zn 70: -1.19 -0.14 3.50; O 126: 3.28 0.21 1.82; Ga 42: -2.80 2.49 0.46; O 156: 0.60 -2.62 -2.68; In 22: 3.60 1.47 0.10; In 17: -0.29 4.02 -1.16", "electrons": "one more than O²⁻, OH⁻, H⁻ and H₂ need", "spin's_spread": {"r²SCAN": 0.087, "LAK": 0.085, "HSE06": 0.074}, "atom_with_the_most_spin_in_its_sphere": {"r²SCAN": "Ga 29", "LAK": "Ga 29", "HSE06": "Ga 29"}, "nuclei,_which_are_any_H_and_the_atoms_with_the_most_spin_or_contact_density": [{"nucleus": "⁶⁹Ga of atom 29", "neighbours": "O at 1.84, 1.85, 1.99 and 2.10 Å; nearest metal In at 2.98 Å", "from_the_defect_Å": 2.04, "in_the_perfect_film": "O at 1.86, 1.86, 1.87, 2.16 and 2.18 Å; nearest metal In at 3.02 Å", "moved_from_there_Å": 0.26, "spin_in_s,_p_and_d": {"r²SCAN": "0.047 0.042 0.005", "LAK": "0.046 0.040 0.004", "HSE06": "0.045 0.041 0.006"}, "isotropic_coupling_MHz": {"r²SCAN": 909, "LAK": 914, "HSE06": 872}, "principal_values_MHz": {"r²SCAN": [880, 882, 966], "LAK": [882, 885, 977], "HSE06": [844, 844, 928]}}, {"nucleus": "¹¹⁵In of atom 10", "neighbours": "O at 2.07, 2.09, 2.09 and 2.10 Å; nearest metal Ga at 3.17 Å", "from_the_defect_Å": 2.27, "in_the_perfect_film": "O at 2.08, 2.11, 2.11, 2.15 and 2.18 Å; nearest metal Ga at 3.18 Å", "moved_from_there_Å": 0.13, "spin_in_s,_p_and_d": {"r²SCAN": "0.032 0.034 0.008", "LAK": "0.032 0.037 0.008", "HSE06": "0.036 0.035 0.009"}, "isotropic_coupling_MHz": {"r²SCAN": 971, "LAK": 938, "HSE06": 1007}, "principal_values_MHz": {"r²SCAN": [931, 934, 1048], "LAK": [894, 896, 1023], "HSE06": [965, 967, 1089]}}, {"nucleus": "¹⁷O of atom 133", "neighbours_(and_how_many_O_each_metal_has)": "Zn at 1.93 Å (4 O), In at 2.09 Å (4 O), In at 2.13 Å (5 O)", "from_the_defect_Å": 2.8, "in_the_perfect_film": "Zn at 1.95 Å (4 O), In at 2.11 Å (5 O), In at 2.11 Å (5 O)", "moved_from_there_Å": 0.19, "spin_in_s,_p_and_d": {"r²SCAN": "0.005 0.038 0.000", "LAK": "0.005 0.042 0.000", "HSE06": "0.006 0.037 0.000"}, "isotropic_coupling_MHz": {"r²SCAN": -48.7, "LAK": -49.0, "HSE06": -51.5}, "principal_values_MHz": {"r²SCAN": [-41.1, -41.5, -63.6], "LAK": [-41.4, -41.7, -64.1], "HSE06": [-43.4, -44.0, -67.1]}}, {"nucleus": "¹⁷O of atom 108", "neighbours_(and_how_many_O_each_metal_has)": "Ga at 1.84 Å (4 O), Ga at 2.10 Å (4 O), In at 2.10 Å (5 O)", "from_the_defect_Å": 2.43, "in_the_perfect_film": "Ga at 1.80 Å (4 O), In at 2.04 Å (5 O), Ga at 2.16 Å (5 O)", "moved_from_there_Å": 0.33, "spin_in_s,_p_and_d": {"r²SCAN": "0.008 0.034 0.000", "LAK": "0.008 0.039 0.000", "HSE06": "0.009 0.032 0.000"}, "isotropic_coupling_MHz": {"r²SCAN": -74.4, "LAK": -76.4, "HSE06": -78.0}, "principal_values_MHz": {"r²SCAN": [-67.3, -67.6, -88.3], "LAK": [-69.0, -69.1, -91.1], "HSE06": [-70.7, -71.1, -92.1]}}, {"nucleus": "¹¹⁵In of atom 19", "neighbours": "O at 2.04, 2.11, 2.15, 2.16 and 2.21 Å; nearest metal In at 3.13 Å", "from_the_defect_Å": 2.56, "in_the_perfect_film": "O at 2.07, 2.15, 2.16, 2.26, 2.27 and 2.31 Å; nearest metal Zn at 3.22 Å", "moved_from_there_Å": 0.28, "spin_in_s,_p_and_d": {"r²SCAN": "0.004 0.003 0.002", "LAK": "0.003 0.002 0.002", "HSE06": "0.005 0.003 0.002"}, "isotropic_coupling_MHz": {"r²SCAN": 133, "LAK": 93, "HSE06": 141}, "principal_values_MHz": {"r²SCAN": [128, 129, 143], "LAK": [88, 89, 103], "HSE06": [135, 136, 153]}}, {"nucleus": "¹¹⁵In of atom 17", "neighbours": "O at 2.04, 2.09, 2.10, 2.18 and 2.33 Å; nearest metal Ga at 2.98 Å", "from_the_defect_Å": 4.19, "in_the_perfect_film": "O at 2.04, 2.04, 2.07, 2.20 and 2.34 Å; nearest metal Ga at 3.02 Å", "moved_from_there_Å": 0.07, "spin_in_s,_p_and_d": {"r²SCAN": "0.005 0.002 0.000", "LAK": "0.005 0.001 0.000", "HSE06": "0.006 0.002 0.000"}, "isotropic_coupling_MHz": {"r²SCAN": 159, "LAK": 132, "HSE06": 159}, "principal_values_MHz": {"r²SCAN": [156, 157, 163], "LAK": [129, 130, 136], "HSE06": [156, 157, 163]}}], "ESR_pattern's_standard_deviation_mT": {"whole": {"r²SCAN": 109.6, "LAK": 105.3, "HSE06": 112.5}, "without_the_nucleus_that_adds_most": {"r²SCAN": 45.3, "LAK": 42.4, "HSE06": 44.2}}, "run_times": ["r²SCAN single point with spin, and hyperfine couplings, in VASP (167 atoms): 2,978 s on 16 vCPUs (AMD EPYC).", "LAK single point with spin, and hyperfine couplings, in VASP (167 atoms): 1,620 s on 16 vCPUs (Intel Xeon).", "HSE06 single point with spin, and hyperfine couplings, in VASP (167 atoms): 4,821 s on 32 vCPUs (Intel Xeon)."]}